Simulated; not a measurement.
{"formula": "Ba2Pt4CuGe3", "space_group": "P-4m2", "property": "orbital make-up of the electronic states", "method": {"name": "r²SCAN, with Löwdin's projections of the states", "program": "our DFT code", "known_error": "In our tests on 61 crystals, our DFT code and VASP agreed within 0.05 eV on a centre and 1 point on a share nine times in ten, but another choice of orbitals often changes a share by 10 to 60% of itself, and typically moves a centre by 0.1 eV, or by 0.3 for an early metal's d and 0.7 for a metal's p."}, "notes": ["Our DFT code projects the states on free atoms' orbitals, made orthogonal by Löwdin's method, and our own script averages over energy, so counts and shares are approximate.", "A shell's centre is the mean energy of the middle 80% of its filled states, over all its element's atoms, and its marks are the means around their 10% and 90% points. Its count includes its share of the bonds, so a formally empty shell has one too.", "Energies are from the Fermi level, and states are counted down to −12 eV, or −17 for Ba 5p, Ge 4s and Ge 4p. A shell may have gaps between its marks, so its centre is a mean and needn't be a level. Weight in a distant band can pull a mark far out, and the centre too.", "Densities of states are of both spins, and are converged to about 5%, except beside narrow peaks and in dips. Those at the Fermi level are averaged over about 0.1 eV, so beside a steep edge they take in its tail.", "The rest of the states lies in shells that aren't named, such as most elements' outer s, or in no orbital, as between the atoms. Most metals' empty p shells aren't projected on, so their neighbours' counts and shares take in part of that weight.", "The empty d shell of Ba is projected on for the shares, and not for the counts.", "The d shell of Ba is wide enough to take in part of the neighbours' states, so its weight at the Fermi level can be too high.", "These states are calculated without spin–orbit coupling, which would split Ba 5p and Pt 5d."], "values": {"filled_shells": {"Ba 5p": {"electrons_per_atom": 6.0, "centre_eV": -13.14, "lower_mark_eV": -13.4, "upper_mark_eV": -11.4}, "Pt 5d": {"electrons_per_atom": 9.1, "centre_eV": -3.38, "lower_mark_eV": -5.0, "upper_mark_eV": -1.5}, "Cu 3d": {"electrons_per_atom": 9.8, "centre_eV": -2.4, "lower_mark_eV": -3.8, "upper_mark_eV": -1.3}, "Ge 4s": {"electrons_per_atom": 1.6, "centre_eV": -8.8, "lower_mark_eV": -10.5, "upper_mark_eV": -2.3}, "Ge 4p": {"electrons_per_atom": 3.0, "centre_eV": -3.56, "lower_mark_eV": -6.3, "upper_mark_eV": -0.5}}, "states_at_the_fermi_level_per_eV_per_atom": 0.51, "mean_states_per_eV_per_atom_in_ranges_from_the_fermi_level": {"−1.5 to 0 eV": 0.6, "−0.3 to 0 eV": 0.51, "0 to 0.3 eV": 0.56, "0 to 1.5 eV": 0.41}, "shares_at_the_fermi_level_percent": {"Ge 4p": 35, "Pt 5d": 28, "Ba 5d": 19, "Ge 4s": 3, "Cu 3d": 3, "the rest": 12}, "states_at_the_fermi_level_per_eV_per_atom_of_its_element": {"Ba 5d": 0.48, "Pt 5d": 0.36, "Cu 3d": 0.15, "Ge 4s": 0.052, "Ge 4p": 0.61}}, "structure": {"cell": {"a": 4.476, "c": 10.266}, "sites": [["Ba", "2g", 0, 0.5, 0.2569], ["Pt", "1a", 0, 0, 0], ["Pt", "1b", 0.5, 0.5, 0], ["Pt", "2g", 0, 0.5, 0.6243], ["Cu", "1c", 0.5, 0.5, 0.5], ["Ge", "1d", 0, 0, 0.5], ["Ge", "2g", 0, 0.5, 0.8794]], "relaxed_in": "r²SCAN", "starting_structure": "a calculated one from the Alexandria database"}, "ground_state": {"method": "r²SCAN", "program": "our DFT code", "energy_above_hull_meV_per_atom": 67, "magnetic_order": "none"}, "notes_on_the_results": {"notes": ["Within 1.5 eV of the Fermi level the density of states, per eV and atom and averaged over about 0.1 eV, is highest (0.96) at −1.45 eV. Within 1.5 eV of the Fermi level it is lowest (0.30) at +1.35 eV."]}, "run_times": {"this_property": ["Our DFT code, r²SCAN single point with density of states, 2 runs (10 atoms, 256 k-points, 1,575-point k-mesh for the density of states): 34 to 37 s each on 16 vCPUs (AMD EPYC).", "Of these, the runs added for the analysis of the shells (methods run: r²SCAN) used 9.1 vCPU-minutes.", "Of these, the runs added for the analysis of the Fermi level (methods run: r²SCAN) used 9.9 vCPU-minutes.", "A calculation may also rest on runs that weren't added for it."]}}